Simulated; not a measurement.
{"formula": "Cu3Au2Ge", "space_group": "Cmmm", "property": "plasma frequency and Fermi velocity", "method": {"name": "r²SCAN", "program": "The DFT code and BoltzTraP2 26.3.1", "known_error": "In our tests on 28 metals, its plasma frequencies missed the measured ones by 13% in the median and were mostly too high, most of all in the magnets Fe and FeSn, at 1.7 and 2.6 times the measured."}, "notes": ["BoltzTraP2 interpolated the bands from 6843 irreducible k-points. The sums over the Fermi surface are at 300 K, without spin–orbit coupling. The plasma frequency is Drude's, unscreened. All electrons are taken to have one mean free path λ, which isn't calculated. Correlations that make electrons heavier are left out."], "values": {"plasma_frequency_eV": 5.82, "rms_fermi_velocity_1e5_m_per_s": 8.13, "resistivity_times_mean_free_path_1e-16_ohm_m2": 12.5, "lowest_plasma_frequency_eV": 4.91, "highest_plasma_frequency_eV": 6.78, "resistivity_times_mean_free_path_along_best_axis_1e-16_ohm_m2": 9.38, "resistivity_times_mean_free_path_along_worst_axis_1e-16_ohm_m2": 16.7}, "structure": {"cell": {"a": 4, "b": 12.064, "c": 7.138}, "sites": [["Cu", "4k", 0, 0, 0.2487], ["Cu", "8n", 0, 0.3265, 0.2621], ["Au", "2b", 0.5, 0, 0], ["Au", "2c", 0.5, 0, 0.5], ["Au", "4i", 0, 0.1665, 0], ["Ge", "4j", 0, 0.1582, 0.5]], "relaxed_in": "r²SCAN", "starting_structure": "a calculated one from the Alexandria database"}, "ground_state": {"method": "r²SCAN", "program": "dft", "energy_above_hull_meV_per_atom": 74, "magnetic_order": "none"}, "notes_on_the_results": {"notes": ["The plasma frequency is 6.78 eV along a, 5.63 along c and 4.91 along b, with a root mean square of 5.82. On their own k-mesh, these sums have 0.28 states per eV and atom at the Fermi level.", "The resistivity times λ is 9.38 × 10⁻¹⁶ Ω m² along a, 13.6 along c and 16.7 along b, with a harmonic mean of 12.5.", "The remaining notes are on the crystal's structure and ground state.", "The crystal's relaxation began in space group C2/m with 12 atoms in the primitive cell, and ended within 0.03 Å of the higher symmetry of space group Cmmm."]}, "run_times": {"this_property": ["r²SCAN single point with band energies, 21 runs (12 atoms, 300 k-points): from 22 s (bands at 130 k-points) to 96 s (bands at 761 k-points) on 16 vCPUs, summing to 16 min.", "BoltzTraP2, band interpolation and Boltzmann transport, 4 runs (12 atoms, 7 bands): from 12 s (130 irreducible k-points) to 37 s (2,458 irreducible k-points) on 4 vCPUs (Intel Xeon), summing to 77 s.", "BoltzTraP2, band interpolation and Boltzmann transport (12 atoms, 7 bands, 6,843 irreducible k-points): 1.8 min on 32 vCPUs (AMD EPYC).", "Together these used 5.3 vCPU-hours."]}}